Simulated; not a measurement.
{"formula": "Sn(SO4)2", "space_group": "C2/m", "property": "refractive index and optical absorption", "method": {"name": "r²SCAN+rVV10 by independent particles, moved to HSE06's gap, without excitons, local fields, phonons or spin–orbit coupling", "program": "dft", "known_error": "In our tests on 54 crystals with direct gaps over 1.2 eV, it missed the refractive index measured below the gap by 3% on average, while Abbe numbers were about a quarter too high, and absorption near the edge was often only half the measured."}, "notes": ["Local fields would lower the index and the absorption most for light polarised perpendicular to its chains.", "The remaining notes are on the crystal's structure and ground state.", "The gap in r²SCAN+rVV10 is typically 20 to 30% too narrow, by our tests."], "values": {"refractive_index_at_long_wavelengths": 1.68, "electronic_permittivity": 2.81, "refractive_index_at_589_nm": 1.69, "refractive_index_at_589_nm_by_polarisation": {"along b": 1.6, "perpendicular to the ab plane": 1.72, "along a": 1.76}, "birefringence_at_long_wavelengths": 0.148, "birefringence_at_589_nm": 0.157, "abbe_number": 55, "onset_of_direct_absorption_at_1_per_μm_eV": 5.38, "onset_above_band_gap_eV": 0.43, "onset_of_direct_absorption_at_10_per_μm_eV": 6.02, "direct_absorption_at_589_nm_per_μm": 0, "efficiency_of_an_ideal_solar_cell_0.5_μm_thick_by_direct_absorption_percent": 0.0}, "structure": {"cell": {"a": 9.703, "b": 6.337, "c": 4.7, "beta": 100.81}, "sites": [["Sn", "2a", 0, 0, 0], ["S", "4i", 0.1976, 0, 0.6645], ["O", "4i", 0.1663, 0, 0.339], ["O", "4i", 0.3451, 0, 0.7613], ["O", "8j", 0.1202, 0.185, 0.7722]], "relaxed_in": "r²SCAN+rVV10", "starting_structure": "a calculated one from the Alexandria database"}, "ground_state": {"method": "r²SCAN+rVV10", "program": "dft", "energy_above_hull_meV_per_atom": 106, "magnetic_order": "none"}, "notes_on_the_results": {"notes": ["Every transition is moved up by 1.20 eV, which makes the least direct gap 4.95 eV, as in HSE06. That is also its band gap.", "The transition across r²SCAN+rVV10's least direct gap, at Γ, is forbidden or nearly so: its Kane energy 2|p|²/m is under 0.01 eV. The first transition at that point whose mean Kane energy is 1 eV or more lies 1.47 eV higher.", "Direct absorption that is under 1 per μm, but can still matter in a thick piece, begins at the least direct gap of 4.95 eV.", "Some polarisation reaches 1 per μm at 5.20 eV, and at 5.82 eV all of them do, a spread of 0.61 eV. The first polarisation lies at 35° from c and the last along b, 90° apart.", "Up to 12 eV, the mean ε₂, smoothed by 0.1 eV, has peaks of 1.1 at 6.5 eV, 0.98 at 7.9 eV and 2.0 at 9.8 eV.", "The onsets share the error of HSE06's gap. In our tests on crystals other than halides to which it gave 4 to 6 eV, HSE06 missed 14 measured band gaps by 0.4 eV on average, nearly always too narrow, and 28 edges of absorption by as much, either way.", "The remaining notes are on the crystal's structure and ground state.", "The crystal lies 106 meV per atom above another structure of this formula, one from the Materials Project in space group Pbca."]}, "run_times": {"this_property": ["HSE06 single point with band energies (11 atoms, 36 k-points, bands at 5 k-points): 11 s on 16 vCPUs (Intel Xeon).", "r²SCAN+rVV10 single point with independent-particle optics (11 atoms, 120 k-points, 60-point k-mesh for the optics, 69 bands, k·p interpolation between the k-points): 25 s on 4 vCPUs (AMD EPYC).", "r²SCAN+rVV10 single point with independent-particle optics (11 atoms, 120 k-points, 1 k-point for the optics, 19 empty bands): 16 s on 4 vCPUs (Intel Xeon).", "Together these used 5.7 vCPU-minutes."]}}